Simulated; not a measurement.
{"formula": "Y4Rh9Ge5", "space_group": "R-3m", "property": "surface energy and work function", "of": {"face": "(1 0 -1 4)", "terminations": ["half a plane of Y, with Ge at 0.37 Å beneath it as cut", "half a plane of Y, with Y at 0.87 Å and RhGe at 1.00 Å beneath it as cut"]}, "method": {"name": "r²SCAN on a slab", "program": "dft", "known_error": "In our r²SCAN tests, work functions were 0.2 eV too low on average and up to 0.7 (37 faces of 16 crystals), and five elements' mean surface energies within 21% of measurement; compounds' are untested."}, "notes": ["The surface stress is rough: in our test on one face of a metal, it went from 0.8 to 1.9 N/m with the mesh and the thickness.", "The cut leaves half of one plane on each side, and a face that ends in a whole plane can have very different values.", "The cut breaks 21.9 Y–Rh (3.07 to 3.45 Å), 11.0 Y–Ge (3.20 to 3.26 Å), 9.6 Rh–Ge (2.46 to 2.54 Å), 8.2 Rh–Rh (2.75 to 2.79 Å) and 2.7 Y–Y (3.37 to 3.48 Å) bonds per nm², for the two new faces together.", "The slab's two sides differ, so its energy and stress are their means, and any pair of numbers is in the order of the terminations.", "The slab is bare and stoichiometric. A learned potential (PET-OMat) chose its cut and starting positions, from which r²SCAN relaxed it, with its middle held. A reconstruction may have been missed, and no other thickness was tried."], "structure": {"cell": {"a": 5.537, "c": 34.576}, "sites": [["Y", "6c", 0, 0, 0.3522], ["Y", "6c", 0, 0, 0.4497], ["Rh", "9d", 0.5, 0, 0.5], ["Rh", "18h", 0.1655, 0.8345, 0.7236], ["Ge", "3a", 0, 0, 0], ["Ge", "6c", 0, 0, 0.1112], ["Ge", "6c", 0, 0, 0.222]], "relaxed_in": "r²SCAN", "starting_structure": "a calculated one from the Materials Cloud three-dimensional crystals database, as copied in the data set Massive Atomic Diversity", "slab": {"atoms": 108, "thickness_A": 12.6, "surface_cell": {"a": 11.07, "b": 13.18, "gamma": 90.0}}}, "values": {"mean_surface_energy_J_per_m2": 1.64, "work_function_eV": [4.4, 3.85], "mean_tensile_surface_stress_averaged_over_directions_N_per_m": 1.8, "outer_atoms_move_out_from_slab_middle_A": [{"Y": -0.4}, {"Y": -0.46}]}, "ground_state": {"method": "r²SCAN", "program": "dft", "energy_above_hull_meV_per_atom": 13, "magnetic_order": "none"}, "notes_on_the_results": {"notes": ["Another cut of this face gives 1.63 J/m², as the mean of its two sides."]}, "run_times": {"this_property": ["The learned potential PET-OMat, first guess at the structure, which DFT may not use (18 atoms): 8 s on 4 vCPUs (AMD EPYC).", "The learned potential PET-OMat, screening and relaxations of candidate slabs, 5 runs: from 74 s (at most 112 atoms, 1 face) to 7.8 min (at most 112 atoms, 13 faces) on 16 vCPUs (AMD EPYC), summing to 19 min.", "r²SCAN relaxation in a fixed cell, 7 runs (cell with vacuum): from 15 s (18 atoms, 49 k-points, 4 steps) to 15 min (108 atoms, 16 k-points, 10 steps) on 16 vCPUs (AMD EPYC), summing to 39 min.", "r²SCAN single point, 13 runs: from 13 s (18 atoms, 100 k-points, cell with vacuum) to 8.1 min (108 atoms, 25 k-points, cell with vacuum) on 16 vCPUs (AMD EPYC), summing to 39 min.", "Together these used 26 vCPU-hours.", "These runs were for 7 cuts of its faces together."]}}